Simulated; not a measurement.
{"property": "adsorption energy", "adsorbate": "ZnCl2", "adsorbate_name": "zinc dichloride", "adsorbate_formula": "Cl2Zn", "surface": "bare bixbyite In₂O₃(111)", "series": ["Adsorption of compounds of Zn on bare bixbyite In₂O₃(111), changing the ligands", "Adsorption of ZnCl2 on bare oxides, changing the oxide", "Adsorption of ZnCl2 on bixbyite In₂O₃(111), changing how the surface is ended"], "definition": "The energy of the slab with one adsorbate, less those of the relaxed clean slab and the free adsorbate, so that a negative one means binding. It has no zero-point, thermal or spin–orbit term.", "method": "Plane-wave PAW DFT, with a dipole correction and Gaussian smearing of 0.01 eV, extrapolated to none. r²SCAN+rVV10 relaxed the slabs at a cutoff of 570 eV with the Γ point. rev-vdW-DF2, RPBE-D3, HSE06-D3 and ωB97M-V are self-consistent single points on those structures, at 510 eV (570 for ωB97M-V). D3 is the dftd3 library's, with zero damping for RPBE and Becke–Johnson damping for HSE06. The free adsorbate is in a box, at Γ. The DFT code's cutoffs are the middle of a smooth edge, and its single points have its search for lower electronic states. The slab's runs have no spin, and that with the adsorbate was tested for a magnetic state.", "slab": "The slab was cut from the bulk crystal, with 3 trilayers, of which the lowest is held. Its back is bare and relaxed. Its cell has 72 O and 48 In, and one adsorbate on one side, which is 0.56 per nm².", "search": "The learned potential PET-MAD with D3 proposed poses from 80 starts and 24 further moves. DFT took a few steps in 10 trials, and went on to relax 2. The search was for the whole molecule, and didn't look for its reactions, whose products may lie much lower. Starts were put in contact, so a barrier may lie between the gas and a structure here.", "known_errors": "Against 25 measured energies of small molecules on bare MgO, TiO₂ and ZnO, r²SCAN+rVV10 passed our check. It missed them by 0.12 eV on average (20% of their mean), always binding too strongly, and changes between like cases by 0.08 eV (23%). The other methods' errors in the energies were 9% in rev-vdW-DF2, 17% in RPBE-D3, 24% in HSE06-D3 and 19% in ωB97M-V. None of those adsorbates had Cl or Zn, so this case counts as unchecked. In 76 adsorptions of molecules on silicon and, less often, its oxide and nitride, mostly weak ones, the mean differences from our values corrected to CCSD(T) were 8% (0.05 eV) for r²SCAN+rVV10, 10% for rev-vdW-DF2, 12% for ωB97M-V, 15% for RPBE-D3 and 17% for HSE06-D3. In 70 random cases, two searches that were at least as thorough as this one differed by over 0.05 eV in five (by up to 1.2 eV, or about 50%), and in a sixth only one of them found a minimum with the molecule whole. So a lower structure is missed in a few per cent or more. In 25 cases, 1.3 to 2 times the area moved the energy by 0.02 eV on average (1%), and 0.19 at most. In 27 cases on nine crystalline faces, a slab half as thick again moved it by 0.01 eV on average (1%) and 0.08 at most, but on rutile TiO₂(110) the thickness moved it by up to 0.3 eV (12%).", "adsorption_energy_eV": {"r²SCAN+rVV10": -2.35, "rev-vdW-DF2": -1.92, "RPBE-D3": -1.89, "HSE06-D3": -2.38, "ωB97M-V": -2.35}, "agreement": "The 5 functionals agree on the sign. They span 0.49 eV, or 21% of r²SCAN+rVV10's value.", "log10_of_the_desorption_rate_per_s": {"about": "Only an estimate, which takes the binding energy for the barrier. Its prefactor of 1e16 per second is assumed, and could be off by two or three powers of ten. Each 0.1 eV of error in the energy is about another, and r²SCAN+rVV10 mostly binds too strongly, so the true rate is probably higher, and may lie outside the range. A reaction may come first.", "150 °C": {"r²SCAN+rVV10": -12, "range_over_the_functionals": [-12, -7]}, "300 °C": {"r²SCAN+rVV10": -5, "range_over_the_functionals": [-5, -1]}}, "in_r²SCAN+rVV10": {"geometry": {"about": "A bond here is a distance within 0.4 Å of the sum of two covalent radii, or 0.3 Å with H.", "binding": "Its Zn is bonded to 1 O of the surface; 1 of its Cl is bonded to 1 In of the surface.", "bonds_to_the_surface": {"adsorbate Zn (which had bonds to 2 Cl) to surface O (which had bonds to 3 In)": {"ang": [1.85], "bond_index_ICOBI": [0.3]}, "adsorbate Cl (which had bonds to 1 Zn) to surface In (which had bonds to 5 O)": {"ang": [2.69], "bond_index_ICOBI": [0.37]}}, "height_of_its_lowest_Cl_over_the_outermost_O_ang": 1.04, "its_most_changed_bonds_free_and_adsorbed_ang": {"Zn–Cl": [[2.054, 2.422], [2.054, 2.083]]}, "angles_free_and_adsorbed_deg": {"at its bonded Zn": [[180.0], [117.7]]}, "largest_move_in_the_slab_but_for_H_ang": {"In": 0.15}, "shortest_distance_to_its_periodic_images_ang": 12.05}, "parts_of_the_energy_eV": {"straining_the_slab": 0.48, "straining_the_adsorbate": 1.4, "joining_the_two_in_those_shapes": -4.23}, "rVV10's_term_within_the_whole_eV": -0.3, "bader_charges_e": {"net_on_the_adsorbate's_atoms": -0.09, "at_its_closest_bonds_before_and_after": {"adsorbate Zn (which had bonds to 2 Cl)": [1.09, 1.18], "surface O (which had bonds to 3 In)": [-1.24, -1.28], "adsorbate Cl (which had bonds to 1 Zn)": [-0.55, -0.68], "surface In (which had bonds to 5 O)": [1.89, 1.93]}}, "dipole_of_the_free_adsorbate_debye": 0.0, "shift_of_the_vacuum_level_on_adsorption_eV": 0.59, "vibrations": {"about": "Harmonic and unscaled. The slab is fixed but for atoms bonded to the adsorbate (unless 6.5 or more times as heavy as their partner), so some modes are partly the slab's. The zero-point change is with all of it fixed. The adsorbed list has only modes with over 12% of their kinetic energy on the adsorbate, so it may lack the Zn–O stretching against the surface, in which mostly the slab's lighter atom moves. Modes against the surface are rough, and those under 100 cm⁻¹ aren't listed.", "free_per_cm": [524, 368, 111, 110], "adsorbed_per_cm": [635, 425, 220, 182, 171, 155, 116, 103], "change_of_zero_point_energy_on_adsorption_eV": 0.01}, "other_relaxed_structures": [{"binding": "Its Zn is bonded to 1 O of the surface; 2 of its Cl are each bonded to 1 In of the surface.", "closest_bonds": ["adsorbate Zn (which had bonds to 2 Cl) to surface O (which had bonds to 3 In), 1.93 Å", "adsorbate Cl (which had bonds to 1 Zn) to surface In (which had bonds to 5 O), 2.81 Å"], "energy_from_the_same_zero_eV": -2.07}], "structure": {"about": "In Å, from the slab's nearest atom, with z along the outward normal.", "cell_ang": [[14.324, 0.0, 0.0], [-7.162, 12.405, 0.0], [0.0, 0.0, 29.0]], "adsorbate": ["Zn -0.69 -0.50 1.65", "Cl -0.36 -1.23 3.57", "Cl -2.97 -0.07 0.98"], "nearest_atoms_of_the_slab": ["O 0.00 0.00 0.00", "In -1.63 1.19 -0.99", "In -3.32 -2.22 -1.34", "O -1.84 -0.70 -1.97", "In -0.05 -1.86 -1.31", "O -3.56 1.73 -1.76", "O -5.07 -1.12 -1.52", "In -5.51 1.09 -1.17", "O -1.58 -3.14 -0.59", "O -1.70 3.26 -0.44", "In 1.77 1.02 -0.92"]}}, "orbital_levels_from_the_vacuum_eV": {"about": "A thin slab's edges differ from a thick crystal's, and may be those of either face. An empty level within 1.2 eV of the vacuum is left out.", "r²SCAN+rVV10": {"clean_slab_over_the_whole_zone": {"highest_filled": -6.5, "lowest_empty": -5.09}, "free_adsorbate": {"highest_filled": -8.07, "lowest_empty": -2.16}, "with_the_adsorbate_on_the_mesh": {"highest_filled": -7.11, "lowest_empty": -5.66, "shares_of_those_on_the_adsorbate": [0.0, 0.01]}}, "HSE06": {"clean_slab_over_the_whole_zone": {"highest_filled": -7.18, "lowest_empty": -4.79}, "free_adsorbate": {"highest_filled": -8.76, "lowest_empty": -1.97}, "with_the_adsorbate_on_the_mesh": {"highest_filled": -7.82, "lowest_empty": -5.39, "shares_of_those_on_the_adsorbate": [0.0, 0.01]}}}, "runs_below": "They are those on the slab with its adsorbate, and any that ran out of memory. The references' had like inputs, and are left out with their warnings. The first steps were stopped after six on purpose, which the DFT code can call a failure.", "run_times": ["search for poses with the learned potential PET-MAD-S 1.6.0 and D3 (123 atoms): 564 s on 16 vCPUs (Intel Xeon).", "r²SCAN+rVV10 first steps from several poses in the DFT code, 3 runs (123 atoms): 392 to 1,156 s each on 8 vCPUs (AMD EPYC, Intel Xeon).", "r²SCAN+rVV10 relaxation (123 atoms): 61 s on 8 vCPUs (AMD EPYC).", "r²SCAN+rVV10 forces at displaced structures, for vibrations, in the DFT code (123 atoms): 1,300 s on 8 vCPUs (AMD EPYC).", "r²SCAN+rVV10 single point, 2 runs (123 atoms): 119 to 349 s each on 16 vCPUs (Intel Xeon).", "rev-vdW-DF2 and RPBE single points (123 atoms): 117 s on 8 vCPUs (Intel Xeon).", "HSE06 single point (123 atoms): 1,127 s on 8 vCPUs (Intel Xeon).", "run in the DFT code that needed more memory: 1,456 s on 8 vCPUs (Intel Xeon).", "ωB97M-V single point (123 atoms): 1,336 s on 16 vCPUs (Intel Xeon)."]}